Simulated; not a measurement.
{"formula": "BaLaAgCl6", "space_group": "P-31c", "property": "refractive index and optical absorption", "method": {"name": "r²SCAN+rVV10 by independent particles, moved to HSE06's gap, without excitons, local fields, phonons or spin–orbit coupling", "program": "dft", "known_error": "In our tests on 54 crystals with direct gaps over 1.2 eV, it missed the refractive index measured below the gap by 3% on average, while Abbe numbers were about a quarter too high, and absorption near the edge was often only half the measured."}, "notes": ["r²SCAN+rVV10 misplaces the f levels of La, so the transitions from or to them are unreliable.", "The onsets rest on HSE06's gap, which is too narrow in such halides, and leave out excitons, which lower a real edge and so take back part of that error. In our tests on five, that gap lay from 1.5 eV under the measured edge of absorption to 0.3 above it.", "Coordinates of k are in the reciprocal axes of the conventional cell.", "The remaining notes are on the crystal's structure and ground state.", "r²SCAN+rVV10 puts Cu's and Ag's filled d levels too high, so such a compound's gap is typically 1 to 2 eV too narrow, and can close."], "structure": {"cell": {"a": 6.983, "c": 13.551}, "sites": [["Ag", "2c", "1/3", "2/3", 0.25], ["Ba", "2b", 0, 0, 0], ["La", "2d", "2/3", "1/3", 0.25], ["Cl", "12i", -0.0053, 0.3541, 0.631]], "relaxed_in": "r²SCAN+rVV10", "starting_structure": "a calculated one from the Alexandria database"}, "values": {"refractive_index_at_long_wavelengths": 1.71, "electronic_permittivity": 2.92, "refractive_index_at_589_nm": 1.73, "birefringence_at_long_wavelengths": 0.006, "birefringence_at_589_nm": 0.006, "abbe_number": 42, "onset_of_direct_absorption_at_1_per_μm_eV": 5.35, "onset_above_band_gap_eV": 0.05, "onset_of_direct_absorption_at_10_per_μm_eV": 5.41, "direct_absorption_at_589_nm_per_μm": 0, "efficiency_of_an_ideal_solar_cell_0.5_μm_thick_by_direct_absorption_percent": 0.0}, "ground_state": {"method": "r²SCAN+rVV10", "program": "dft", "energy_above_hull_meV_per_atom": 118, "magnetic_order": "none"}, "notes_on_the_results": {"notes": ["Every transition is moved up by 1.44 eV, which makes the least direct gap 5.30 eV, as in HSE06. That is also its band gap, to within 0.02 eV.", "The transition across r²SCAN+rVV10's least direct gap, at a point near k = (0.67, −0.33, 0.44), is forbidden or nearly so: its Kane energy 2|p|²/m is under 0.01 eV. The first transition at that point whose mean Kane energy is 1 eV or more lies 2.39 eV higher.", "The polarisations' onsets lie close together: their spread, from where one reaches 1 per μm to where all do, is 0.03 eV.", "Up to 12 eV, the mean ε₂, smoothed by 0.1 eV, has 5 peaks, of which the lowest in energy and the most prominent are 0.63 at 5.5 eV, 4.1 at 7.9 eV, 4.8 at 9.0 eV and 3.6 at 10.4 eV."]}, "run_times": {"this_property": ["HSE06 single point with band energies (18 atoms, 12 k-points, bands at 3 k-points): 19 s on 16 vCPUs (AMD EPYC).", "r²SCAN+rVV10 single point with independent-particle optics (18 atoms, 32 k-points, 215 bands, k·p interpolation between the k-points): 3.1 min on 4 vCPUs (Intel Xeon).", "r²SCAN+rVV10 single point with independent-particle optics (18 atoms, 32 k-points, 1 k-point for the optics, 82 empty bands): 1.8 min on 4 vCPUs (Intel Xeon).", "Together these used 25 vCPU-minutes."]}}